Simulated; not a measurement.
{"formula": "LaTaO4", "space_group": "P2_1/c", "property": "pair of antisites", "of": {"defect": "La and Ta on each other's sites", "charge": 0}, "method": {"name": "r²SCAN supercell, relaxed in a fixed cell", "program": "dft", "known_error": "It wasn't checked against measurement; in seven tests a larger cell changed it by up to 0.34 eV, and may change it by more where the two atoms aren't neighbours or leave their sites."}, "notes": ["Two nearby atoms of unlike elements, from among La and Ta, were exchanged in a supercell of 96 atoms that repeats every 11.2 Å, and all atoms were relaxed in the fixed cell.", "Only the neutral defect was calculated, though in a crystal with a gap a charged one may cost less.", "The values leave out spin–orbit coupling.", "The remaining notes are on the crystal's structure and ground state.", "In a wide-gap oxide of Ti, V, Nb, Ta, Mo or W, the gap in r²SCAN is typically 0 to 15% below the measured edge of absorption, by our tests."], "structure": {"cell": {"a": 7.67, "b": 5.576, "c": 7.822, "beta": 101.4}, "sites": [["La", "4e", 0.1552, 0.2275, 0.4027], ["Ta", "4e", 0.3329, 0.7344, 0.197], ["O", "4e", 0.1183, 0.5171, 0.1686], ["O", "4e", 0.1649, -0.01, 0.1368], ["O", "4e", 0.332, 0.6662, 0.9479], ["O", "4e", 0.4474, 0.083, 0.7894]], "relaxed_in": "r²SCAN", "starting_structure": "a measured one from the Crystallography Open Database"}, "values": {"energy_to_exchange_two_nearby_atoms_eV": 3.19}, "ground_state": {"method": "r²SCAN", "program": "dft", "energy_above_hull_meV_per_atom": 0, "magnetic_order": "none"}, "notes_on_the_results": {"notes": ["The cheapest pair is La–Ta (3.65 Å), whose exchange takes 3.19 eV.", "The mean distance to the atoms that were nearest to each site goes from 2.46 to 2.11 Å with Ta on La's site (6 O, which end at 1.94 to 2.27 Å) and from 1.99 to 2.39 Å with La on Ta's site (6 O, which end at 2.30 to 2.56 Å). The distances that shorten by 0.4 Å or more, to under 3.6 Å, are 1 O–Ta from 2.42 to 1.94 Å, 1 O–Ta from 2.78 to 2.06 Å, 1 O–Ta from 2.57 to 2.16 Å, 1 La–O from 4.05 to 2.79 Å, 1 La–O from 3.75 to 3.33 Å, 1 La–O from 4.10 to 3.44 Å and 9 more, which may include new bonds. Besides, 4 O move by 0.6 to 0.9 Å.", "The crystal's gap in r²SCAN is 3.98 eV, and the swap leaves no level deep in it, and no free electrons or holes.", "A learned potential (PET-OMat) gave DFT its first guesses, and found no other low minimum by pushing the atoms around this pair, leaving aside any in which it goes back. Also relaxed: La–Ta (3.59 Å), 0.07 eV higher; La–Ta (3.54 Å), 0.08 eV higher; La–Ta (3.67 Å) from its first guess, 0.29 eV higher; La–Ta (3.86 Å), 0.42 eV higher; La–Ta (3.67 Å) from a pushed guess, 0.72 eV higher."]}, "run_times": {"this_property": ["The learned potential PET-OMat, relaxations of a supercell with an antisite pair (96 atoms, 5 defect positions): 2.0 min on 16 vCPUs (AMD EPYC).", "r²SCAN relaxation in a fixed cell, 7 runs (96 atoms, 4 k-points): from 37 s (6 steps) to 65 s (8 steps) on 16 vCPUs (AMD EPYC), summing to 5.3 min.", "r²SCAN single point, 15 runs (96 atoms): from 33 s (4 k-points, spin-polarised) to 82 s (16 k-points) on 16 vCPUs (AMD EPYC), summing to 12 min.", "r²SCAN single point, 2 runs (24 atoms): 12 s (16 k-points) and 24 s (64 k-points) on 4 vCPUs (AMD EPYC).", "Together these used 5.1 vCPU-hours.", "Its runs, timed or not, include those on the perfect crystal."]}}